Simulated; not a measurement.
{"formula": "V4C3S", "space_group": "P6_3/mmc", "property": "Bader charges", "method": {"name": "r²SCAN, with Bader's analysis of the density", "program": "our DFT code", "known_error": "In our tests on over 100 crystals, our DFT code's and VASP's mean charges of an element differed by 0.01 e in the median, and by about 0.3 e at most, in perchlorates, where our DFT code's match a calculation with all the electrons."}, "notes": ["Sites are numbered by element in the order of the structure's list, and are given only where an element's atoms differ by 0.05 e or more.", "A Bader charge is not an oxidation state: in a salt it's usually smaller, and in an alloy it also counts how the atoms share the space.", "Our own script averages the atoms' charges, and gives any maximum of the density on a bond between two like atoms of a non-metal or metalloid to those atoms.", "Electrons between the atoms, as in an electride, count as an atom's unless the density has a maximum there.", "The remaining notes are on the crystal's structure and ground state.", "r²SCAN can give a metal moments that are too large, or that the real one lacks, and can choose the wrong order."], "structure": {"cell": {"a": 2.996, "c": 20.655}, "sites": [["V", "4e", 0, 0, 0.1667], ["V", "4f", "1/3", "2/3", 0.0591], ["C", "2a", 0, 0, 0], ["C", "4f", "1/3", "2/3", 0.6156], ["S", "2c", "1/3", "2/3", 0.25]], "relaxed_in": "r²SCAN", "starting_structure": "a calculated one from the Open Quantum Materials Database"}, "values": {"mean_charges_e": {"V": 1.53, "C": -1.67, "S": -1.11}, "charges_of_unlike_sites_e": {"V1": 1.45, "V2": 1.61, "C1": -1.59, "C2": -1.7}, "mean_basin_volumes_Å3": {"V": 7.9, "C": 10.8, "S": 16.5}}, "ground_state": {"method": "r²SCAN", "program": "our DFT code", "energy_above_hull_meV_per_atom": 114, "magnetic_order": "antiferromagnetic"}, "run_times": {"this_property": ["Our DFT code, r²SCAN single point with Bader charges (32 atoms, 450 k-points, spin-polarised): 61 s on 16 vCPUs (AMD EPYC)."]}}